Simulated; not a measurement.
{"formula": "Zn4O(AsO4)2", "space_group": "P2_1/c", "property": "point defect", "of": {"defect": "Cl on O's site", "site": ["O", "4e", 0.4947, 0.1742, 0.0087]}, "method": {"name": "r²SCAN supercell at one k-point, searched from several starting structures in PBEsol, relaxed in VASP, given its energies by single points in our DFT code, corrected for its size, and set against HSE06's band edges", "program": "VASP 6.6.1 for the supercells' structures, with our DFT code for their energies, our DFT code for the band edges and the permittivity, and pydefect 0.10.1 for the correction", "known_error": "Twenty donors' levels were 0.15 eV from measured ones on average, but the seven deeper than 0.1 eV were 0.4 off and the worst 1.4; formation energies were 0.5 eV off for Schottky and Frenkel pairs, nearly all in halides, and a like calculation of neutral oxygen vacancies was 0.8 eV off. All those tests but the oxygen vacancies' had VASP's energies for the supercells, and not our DFT code's. The cells weren't relaxed again in our DFT code, which would usually change the energies only slightly."}, "notes": ["The remaining notes are on the crystal's structure and ground state.", "The gap of an oxide of Zn, Cd, In or tetravalent Sn in r²SCAN is often half the real one."], "caution": "Some of these results are doubtful; see the notes after them.", "structure": {"cell": {"a": 9.798, "b": 8.184, "c": 10.41, "beta": 120.9}, "sites": [["Zn", "4e", 0.0162, 0.1927, 0.0059], ["Zn", "4e", 0.295, 0.7428, 0.9578], ["Zn", "4e", 0.3457, 0.1816, 0.5226], ["Zn", "4e", 0.3986, 0.0207, 0.8453], ["As", "4e", 0.0013, 0.5166, 0.2146], ["As", "4e", 0.3431, 0.5048, 0.7348], ["O", "4e", 0.022, 0.0001, 0.1363], ["O", "4e", 0.055, 0.6572, 0.8867], ["O", "4e", 0.1053, 0.1709, 0.4043], ["O", "4e", 0.1931, 0.5725, 0.2838], ["O", "4e", 0.2604, 0.6631, 0.6154], ["O", "4e", 0.278, 0.1799, 0.1547], ["O", "4e", 0.3246, 0.5244, 0.8869], ["O", "4e", 0.4545, 0.0147, 0.6927], ["O", "4e", 0.4947, 0.1742, 0.0087]], "relaxed_in": "r²SCAN", "starting_structure": "a measured one from the Crystallography Open Database"}, "values": {"host_band_gap_eV": 3.8, "stable_charges": [1, -1], "transition_levels": [{"charges": "+1/-1", "above_valence_band_eV": 3.58, "below_conduction_band_eV": 0.22}], "formation_energy_with_fermi_level_at_valence_band_top_eV": {"+1": -2.14, "-1": 5.03}, "formation_energy_with_fermi_level_in_mid_gap_eV": -0.24, "growth_for_these_energies": {"favours_the_defect": "most", "chemical_potentials_from_elements_at_0_K_eV": {"Cl": -1.24, "O": -1.6}, "in_equilibrium_with": ["solid Zn₇O₂(AsO₆)(AsO₄) (structure by analogy)", "solid Zn₃(AsO₄)₂ from the Materials Project", "solid ZnCl₂ from the Materials Project", "solid Zn₃As₂O₆ from the Materials Project"]}}, "ground_state": {"method": "r²SCAN", "program": "our DFT code", "energy_above_hull_meV_per_atom": 0, "magnetic_order": "none"}, "notes_on_the_results": {"notes": ["Charges from +1 to −1 were calculated, in a supercell of 120 atoms whose images lie 10.4 Å apart. There, at one mean-value k-point, away from Γ, VASP relaxed 13 defect structures with PBEsol, and then, with r²SCAN, the best at each charge that the defect held. A relaxation stops, often at its first step in the second functional, once it is predicted to gain under 4 meV more in the first or 8 meV in the second, and that gain is counted. One that runs out of steps may have up to 50 meV left. The size correction (after Kumagai and Oba) uses a static permittivity of 8.8 to 14.5 by axis. Of three sites it is on the one that is lowest at a charge of +1, by 1.45 and 2.16 eV in PBEsol. Its other charges were started only there, and on another site its levels may differ. Of the nine sites that O has, only three were calculated.", "Aligned by the mean electrostatic potential, HSE06's valence-band top lies 0.90 eV below r²SCAN's, and its conduction-band bottom 0.44 eV above r²SCAN's, whose gap is 2.46 eV with the supercell's settings. Unless it is said below, a deep level stays put while those edges move, so its depth changes by that edge's shift.", "The formation energies and levels are from single points in our DFT code with r²SCAN, at the same k-point, on the structures that VASP relaxed: the perfect cell's and the defect's at charges of +1 and −1. The elements' energies are our DFT code's too, as the chemical potentials are. The structures, the spins and the orbitals that decide which states count are VASP's. So are r²SCAN's own gap and band edges above.", "The level (+1/−1) takes more than one electron at once (negative U), and there the charge 0 lies 0.18 eV higher by a hydrogen-like estimate.", "At a charge of +1, it has 3 Zn at 2.26 to 2.74 Å, where O had 4 Zn at 1.93 to 2.08 Å (of which 1 Zn is now 2.77 Å away), and lies 0.3 Å off the site, and one Zn atom has moved 1.2 Å away from the defect's site. At a charge of −1, it has 2 Zn at 2.25 to 2.34 Å, where O had 4 Zn at 1.93 to 2.08 Å (of which 2 Zn are now 2.77 to 2.84 Å away), and one Zn atom has moved 1.2 Å away from the defect's site.", "At a charge of −1 the extra electrons spread widely from each of the search's usual starting structures that settled in PBEsol, whose conduction band lies too low. So four distorted starting structures were relaxed again at a k-point where that band lies 0.78 eV higher. The lowest structure that kept those electrons localised was relaxed in r²SCAN at the usual k-point, and kept them there too.", "Cl₂ and O₂ are taken as no richer than at 1000 K and 1 bar, and all else is at 0 K. With the Fermi level less than 2.14 eV above the valence-band top its energy is below zero, so it would form until it had pushed the Fermi level back. The supercell's shape and volume were held, and the strain around this Cl reaches its images, so the formation energies may be too high or too low.", "The level (+1/−1) lies inside r²SCAN's own conduction band, and would leave the gap if it moved with that edge to HSE06's. Only the nearest neighbours are listed, so longer bonds may be left out. HSE06 often makes so wide a gap too narrow, by a few tenths of an eV or, in the widest, by over 2 eV, so levels may lie further from one edge or both than is given, and one just inside the true gap may be missed. The edges' error also passes into the formation energies of charged states, and of those with a shallow or localised carrier.", "Another form of this crystal is 1 meV per atom lower, so this one may be unstable to a distortion that this supercell can't hold."]}, "run_times": {"this_property": ["Our DFT code, r²SCAN single point (60 atoms, 16 k-points): 12 s on 16 vCPUs (AMD EPYC).", "Our DFT code, HSE06 single point with band energies (60 atoms, 20 k-points, bands at 1 k-point): 49 min on 32 vCPUs (AMD EPYC).", "Our DFT code, r²SCAN single point with band energies (60 atoms, 36 k-points, bands at 4 k-points): 19 s on 16 vCPUs (AMD EPYC).", "Our DFT code, r²SCAN DFPT Γ-point phonons, permittivity and Born charges with their ground state (60 atoms, 24 k-points, further k-points of its own for the field's response): 12 min on 16 vCPUs (AMD EPYC).", "pydefect, finite-size charge corrections, 13 runs: 2 to 4 s each on 4 vCPUs (AMD EPYC), summing to 30 s.", "Our DFT code, r²SCAN single point, 3 runs (120 atoms, 1 k-point): from 70 s to 1.8 min (charged cell) on 4 vCPUs (Intel Xeon), summing to 4.3 min.", "Its runs, timed or not, include those on the perfect crystal, and any on an element, but not those behind its hull of competing phases."]}}